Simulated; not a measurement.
{"series": "SiH3* → SiH2* + H* on IrSi(011)", "what_changes": "the layer that covers the face", "about": "These values are gathered from the members' own records, and the series may have further members that aren't given here. A pair of members is compared in the methods that have both. The methods disagree on it if two put it in opposite orders, each by more than any stated margin, and it's otherwise too close to tell if one is within that margin. Signs are counted likewise. A percentage is null where the mean size is within the margin. Agreement between methods doesn't show that they're right.", "quantities": [{"quantity": "the top above the reactants, in eV", "methods_and_checks": ["Plane-wave PAW DFT. rev-vdW-DF2 made the structures and vibrations, from starts that learned potentials proposed, and r²SCAN+rVV10, optB88-vdW and RPBE are single points on those structures. optB88-vdW is close kin to rev-vdW-DF2, so their agreement shows little. RPBE has no dispersion, so it binds large fragments too weakly, to the slab and to each other. A star marks what is adsorbed. Energies are electronic, with no zero-point energy unless they say so. PET-MAD ran with D3 dispersion. A covered cell keeps its whole layer, and no barrier to getting through that is counted. Against 15 barriers of small molecules on Ru, Rh, Ir and NiAl, derived from measurements (three are those of functionals that match molecular beams, one of them RPBE), the mean absolute error was 0.41 eV (46% of the mean size) in rev-vdW-DF2, 0.50 (55%) in r²SCAN+rVV10, 0.35 (39%) in optB88-vdW and 0.16 (18%) in RPBE. On average rev-vdW-DF2 put the 7 from the gas 0.56 eV (77%) too low, the 5 splittings on the surface 0.29 eV (31%) too low and the 3 recombinations 0.28 eV (22%) too high. In rev-vdW-DF2, 29 differences between them of over 0.2 eV (0.87 on average) were 58% off, and 86% had the right sign. So rev-vdW-DF2 missed our pass mark (0.2 eV and 25%, with differences under 50% off and 85% right in sign). RPBE met it. Trends between faces are barely tested. No measured case had a halogen, a precursor or a large ligand, or was on Mo or a silicide. That check is of clean faces. Among spectators only two values were checked, water's binding among O on Ru and CO's barrier to burning among O on Rh (with 0.44 of a layer, against the measured 0.5), and the mean absolute error was 0.18 eV (20% of the mean size) in rev-vdW-DF2, 0.33 (37%) in r²SCAN+rVV10, 0.18 (21%) in optB88-vdW and 0.27 (30%) in RPBE. These are too few for a pass."], "members": [{"member": "none", "note": "The saddle's mode hardly changes the reacting Si–H distance, so it's mainly another motion, such as a turn, a slide or an approach to the slab.", "r²SCAN+rVV10": 0.54, "optB88-vdW": 0.52, "RPBE": 0.43}, {"member": "Si*, 24 in the cell, or 15.3 a nm²", "note": "Its own record lists doubts.", "rev-vdW-DF2": 0.82, "r²SCAN+rVV10": 0.96, "optB88-vdW": 0.87, "RPBE": 0.91}]}]}